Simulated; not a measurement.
{"formula": "Ba2AuPaTe5", "space_group": "Cmc2_1", "property": "Mössbauer parameters", "of": {"nucleus": "197Au"}, "method": {"name": "r²SCAN+rVV10", "program": "dft", "known_error": "Those of linear gold(I) were 11 to 38% too small, and those of square-planar gold(III) up to 1.9 mm/s off, most of all where the measured one is near zero."}, "notes": ["Spin–orbit coupling is left out, which can move the gradients at and beside Au, Pa and Te. In our tests it moved some heavy elements' by next to nothing, and Bi's in Bi₂Se₃ by over half.", "The remaining notes are on the crystal's structure and ground state.", "Few compounds of Pa have been made, so a missing competing phase is likelier than usual.", "The ground state's band edges weren't searched for again with spin–orbit coupling, so its gap with that may be too wide. The ground state's two gaps alone don't show whether spin–orbit coupling has inverted the bands.", "Without spin–orbit coupling, a narrow gap in r²SCAN+rVV10 of a compound of Sb, Te, Hg or Tl can be too wide as well as too narrow.", "With spin–orbit coupling a gap in r²SCAN+rVV10 is usually too narrow, unless the bands are inverted, so it needn't be nearer the real one than the gap without."], "structure": {"cell": {"a": 4.534, "b": 19.788, "c": 13.886}, "sites": [["Ba", "4a", 0, 0.1101, 0], ["Ba", "4a", 0, 0.1202, 0.3636], ["Au", "4a", 0, 0.4267, 0.0929], ["Pa", "4a", 0, 0.1906, 0.6824], ["Te", "4a", 0, 0.0429, 0.6985], ["Te", "4a", 0, 0.2935, 0.0333], ["Te", "4a", 0, 0.3034, 0.3304], ["Te", "4a", 0, 0.3428, 0.6808], ["Te", "4a", 0, 0.4982, 0.9227]], "relaxed_in": "r²SCAN+rVV10", "starting_structure": "a calculated one from the Alexandria database"}, "values": {"sites": {"Au": {"isomer_shift_mm_per_s": null, "quadrupole_splitting_mm_per_s": 1.59, "Vzz_1e21_V_per_m2": 14.1, "asymmetry": 0.59, "Vzz_axis": "towards a neighbouring Te"}}}, "ground_state": {"method": "r²SCAN+rVV10", "program": "dft", "energy_above_hull_meV_per_atom": 0, "magnetic_order": "none"}, "notes_on_the_results": {"notes": ["The parameters are for atoms at rest. Velocities are for the γ ray of 77.3 keV. The splitting has the sign of eQVzz, for the ground level's tabulated quadrupole moment Q of +547 mb (Stone, IAEA, INDC(NDS)-0833, 2021).", "At Au the isomer shift comes out as +0.17 mm/s.", "By Löwdin's projections in the DFT code, Au's d orbitals hold 9.69 electrons, and dxy + dx²−y² − (dxz + dyz)/2 − dz² is +0.01, with z along the axis of Vzz. These counts move charge from anions to cations, so they compare only between sites with like neighbours, and to about 0.03 electron. A positive imbalance makes Vzz more positive, but uneven p orbitals, which aren't counted, often outweigh it.", "The isomer shift is against a source in Pt, from the density at the nucleus by a straight line that is fitted to the measured shifts of 12 sites. It misses those by nearly a fifth of their range, so the shift isn't given as a value."]}, "run_times": {"this_property": ["r²SCAN+rVV10 single point with electric field gradients (18 atoms, 81 k-points): 3.5 min on 4 vCPUs (Intel Xeon).", "r²SCAN+rVV10 single point (18 atoms, 81 k-points): 1.7 min on 16 vCPUs (Intel Xeon).", "Together these used 41 vCPU-minutes."]}}